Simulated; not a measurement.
{"series": "Loss of Et from AsEtZ2 as a radical, in the gas", "what_changes": "the ligand Z, which stays", "about": "These values are gathered from the members' own records, and the series may have further members that aren't given here. A pair of members is compared in the methods that have both. The methods disagree on it if two put it in opposite orders, each by more than any stated margin, and it's otherwise too close to tell if one is within that margin. Signs are counted likewise. A percentage is null where the mean size is within the margin. Agreement between methods doesn't show that they're right.", "quantities": [{"quantity": "the reaction's enthalpy at 298 K, in kJ/mol", "methods_and_checks": ["Single points, in Gaussian bases, on PBE0-D3(BJ) structures, with shared vibrational and spin–orbit terms. CCSD(T) is in a triple-zeta basis, with MP2's correction to quadruple zeta. A member may never have been made. The check that follows covers only the members that are marked as within it. On 36 measured main-group bond enthalpies (nearly all to H, halogens or alkyls, and none of them to Ga or In), ωB97M-V is off by a mean of 10 kJ/mol (3.1%), and passes the marks that were set beforehand."], "members": [{"member": "AsH2Et (Z = H)", "note": "It's within the check.", "ωB97M-V": 251.2, "PBE0-D3(BJ)": 248.1, "r²SCAN-D4": 231.2, "ωB97M(2)": 261.4, "CCSD(T)": 254.8}, {"member": "AsMe2Et (Z = Me)", "note": "It's within the check.", "ωB97M-V": 258.2, "PBE0-D3(BJ)": 251.9, "r²SCAN-D4": 235.4, "ωB97M(2)": 268.8, "CCSD(T)": 263.0}, {"member": "AsEt3 (Z = Et)", "note": "It's within the check.", "ωB97M-V": 258.6, "PBE0-D3(BJ)": 252.0, "r²SCAN-D4": 234.8, "ωB97M(2)": 268.8, "CCSD(T)": 263.3}, {"member": "AsEtCl2 (Z = Cl)", "note": "It's within the check.", "ωB97M-V": 253.2, "PBE0-D3(BJ)": 247.1, "r²SCAN-D4": 230.3, "ωB97M(2)": 263.3, "CCSD(T)": 257.8}], "agreement": {"margin": 4.0, "all methods": {"on_each_member's_sign": {"agree": 4, "disagree": 0}, "on_each_pair's_order": {"agree": 2, "disagree": 0, "too_close_to_tell": 4}}, "PBE0-D3(BJ) against ωB97M-V": {"on_each_member's_sign": {"agree": 4, "disagree": 0}, "on_each_pair's_order": {"agree": 2, "disagree": 0, "too_close_to_tell": 4}, "mean_difference": -5.52, "mean_absolute_difference_as_percent_of_the_mean_size": 2.2, "mean_absolute_difference_in_changes_between_members_as_percent_of_their_mean_size": 39.3}, "r²SCAN-D4 against ωB97M-V": {"on_each_member's_sign": {"agree": 4, "disagree": 0}, "on_each_pair's_order": {"agree": 3, "disagree": 0, "too_close_to_tell": 3}, "mean_difference": -22.4, "mean_absolute_difference_as_percent_of_the_mean_size": 8.8, "mean_absolute_difference_in_changes_between_members_as_percent_of_their_mean_size": 42.3}, "ωB97M(2) against ωB97M-V": {"on_each_member's_sign": {"agree": 4, "disagree": 0}, "on_each_pair's_order": {"agree": 4, "disagree": 0, "too_close_to_tell": 2}, "mean_difference": 10.3, "mean_absolute_difference_as_percent_of_the_mean_size": 4.0, "mean_absolute_difference_in_changes_between_members_as_percent_of_their_mean_size": 5.5}, "CCSD(T) against ωB97M-V": {"on_each_member's_sign": {"agree": 4, "disagree": 0}, "on_each_pair's_order": {"agree": 4, "disagree": 0, "too_close_to_tell": 2}, "mean_difference": 4.43, "mean_absolute_difference_as_percent_of_the_mean_size": 1.7, "mean_absolute_difference_in_changes_between_members_as_percent_of_their_mean_size": 13.6}}}, {"quantity": "the length of the bond that breaks, in Å", "methods_and_checks": ["Relaxed in PBE0-D3(BJ), in the DFT code. On 33 measured gas-phase bond lengths, PBE0-D3(BJ) is off by a mean of 0.009 Å (0.5%), and passes the marks that were set beforehand."], "members": [{"member": "AsH2Et (Z = H)", "PBE0-D3(BJ)": 1.975}, {"member": "AsMe2Et (Z = Me)", "PBE0-D3(BJ)": 1.972}, {"member": "AsEt3 (Z = Et)", "PBE0-D3(BJ)": 1.973}, {"member": "AsEtCl2 (Z = Cl)", "PBE0-D3(BJ)": 1.962}]}]}